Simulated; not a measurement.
{"formula": "MgGeTeO6", "space_group": "P-31c", "property": "Bader charges", "method": {"name": "r²SCAN, with Bader's analysis of the density", "program": "our DFT code", "known_error": "In our tests on over 100 crystals, our DFT code's and VASP's mean charges of an element differed by 0.01 e in the median, and by about 0.3 e at most, in perchlorates, where our DFT code's match a calculation with all the electrons."}, "notes": ["A Bader charge is not an oxidation state: in a salt it's usually smaller, and in an alloy it also counts how the atoms share the space.", "Our own script averages the atoms' charges, and gives any maximum of the density on a bond between two like atoms of a non-metal or metalloid to those atoms.", "The values leave out spin–orbit coupling.", "The remaining notes are on the crystal's structure and ground state.", "The gap in r²SCAN is typically 20 to 30% too narrow, by our tests."], "structure": {"cell": {"a": 4.969, "c": 9.096}, "sites": [["Mg", "2b", 0, 0, 0], ["Ge", "2c", "1/3", "2/3", 0.25], ["Te", "2d", "2/3", "1/3", 0.25], ["O", "12i", 0.0045, 0.359, 0.1354]], "relaxed_in": "r²SCAN", "starting_structure": "a calculated one from the Alexandria database"}, "values": {"mean_charges_e": {"Mg": 1.79, "Ge": 2.54, "Te": 3.45, "O": -1.3}, "mean_basin_volumes_Å3": {"Mg": 5.1, "Ge": 6.0, "Te": 8.3, "O": 13.0}}, "ground_state": {"method": "r²SCAN", "program": "our DFT code", "energy_above_hull_meV_per_atom": 0, "magnetic_order": "none"}, "run_times": {"this_property": ["Our DFT code, r²SCAN single point with Bader charges (18 atoms, 256 k-points): 18 s on 4 vCPUs (AMD EPYC)."]}}